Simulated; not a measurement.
{"formula": "Li3PaSn2Se6", "space_group": "C2/m", "property": "orbital make-up of the electronic states", "method": {"name": "r²SCAN, with Löwdin's projections of the states", "program": "our DFT code", "known_error": "In our tests on 61 crystals, our DFT code and VASP agreed within 0.05 eV on a centre and 1 point on a share nine times in ten, but another choice of orbitals often changes a share by 10 to 60% of itself, and typically moves a centre by 0.1 eV, or by 0.3 for an early metal's d and 0.7 for a metal's p."}, "notes": ["Our DFT code projects the states on free atoms' orbitals, made orthogonal by Löwdin's method, and our own script averages over energy, so counts and shares are approximate.", "A shell's centre is the mean energy of the middle 80% of its filled states, over all its element's atoms, and its marks are the means around their 10% and 90% points. Its count includes its share of the bonds, so a formally empty shell has one too.", "Energies are from the valence-band top, and states are counted down to −12 eV, or −17 for Pa 6d, Sn 5s, Sn 5p and Se 4p. A shell may have gaps between its marks, so its centre is a mean and needn't be a level. Weight in a distant band can pull a mark far out, and the centre too.", "In reality the 5f states of Pa are much changed by spin–orbit coupling and by correlation, which are left out, so their figures are only a rough guide.", "The shares of the highest filled and the lowest empty state are means over any states that are degenerate with them. Those within 0.3 eV can differ, since a flatter band nearby can outweigh that state.", "The rest of the states lies in shells that aren't named, such as most elements' outer s, or in no orbital, as between the atoms. Most metals' empty p shells aren't projected on, so their neighbours' counts and shares take in part of that weight.", "The d shell of Pa is wide enough to take in part of the neighbours' states, so its weight in the filled states can be too high.", "These states are calculated without spin–orbit coupling, which would split Se 4p and Sn 5p.", "The remaining notes are on the crystal's structure and ground state.", "Few compounds of Pa have been made, so a missing competing phase is likelier than usual.", "With spin–orbit coupling a gap in r²SCAN is usually too narrow, so it needn't be nearer the real one than the gap without."], "values": {"filled_shells": {"Pa 6d": {"electrons_per_atom": 2.8, "centre_eV": null, "lower_mark_eV": null, "upper_mark_eV": -1.1}, "Pa 5f": {"electrons_per_atom": 1.6, "centre_eV": -1.7, "lower_mark_eV": -3.0, "upper_mark_eV": -0.4}, "Sn 5s": {"electrons_per_atom": 1.9, "centre_eV": -5.41, "lower_mark_eV": -8.3, "upper_mark_eV": -0.5}, "Sn 5p": {"electrons_per_atom": 1.6, "centre_eV": null, "lower_mark_eV": null, "upper_mark_eV": -2.3}, "Se 4p": {"electrons_per_atom": 4.6, "centre_eV": -2.65, "lower_mark_eV": -4.5, "upper_mark_eV": -1.3}}, "shares_within_0.3_eV_of_the_valence_band_top_percent": {"Se 4p": 51, "Sn 5s": 25, "Pa 5f": 17, "Pa 6d": 3, "Sn 5p": 1, "the rest": 3}, "shares_within_0.3_eV_of_the_conduction_band_bottom_percent": {"Pa 5f": 93, "Sn 5p": 3, "Se 4p": 3, "the rest": 1}, "shares_of_the_highest_filled_state_percent": {"Se 4p": 46, "Pa 5f": 28, "Sn 5s": 23, "the rest": 3}, "shares_of_the_lowest_empty_state_percent": {"Pa 5f": 95, "Sn 5p": 3, "the rest": 1}}, "structure": {"cell": {"a": 7.262, "b": 12.641, "c": 6.809, "beta": 110.72}, "sites": [["Li", "2a", 0, 0, 0], ["Li", "4g", 0, 0.3394, 0], ["Pa", "2d", 0, 0.5, 0.5], ["Sn", "4h", 0, 0.1678, 0.5], ["Se", "4i", 0.2671, 0, 0.7474], ["Se", "8j", 0.2406, 0.3439, 0.7553]], "relaxed_in": "r²SCAN", "starting_structure": "a calculated one from the Alexandria database"}, "ground_state": {"method": "r²SCAN", "program": "our DFT code", "energy_above_hull_meV_per_atom": 24, "magnetic_order": "none"}, "notes_on_the_results": {"notes": ["Part of Pa 6d lies far down, among the s bands, which pull its lower mark down to −12.9 eV, and can pull its centre too, which comes out at −4.58 eV, so neither is given as a value.", "Part of Sn 5p lies far down, among the s bands, which pull its lower mark down to −12.3 eV, and can pull its centre too, which comes out at −4.40 eV, so neither is given as a value.", "The remaining notes are on the crystal's structure and ground state.", "At its size, the gap in r²SCAN is typically 20 to 40% too narrow, by our tests, and can be under half the real one."]}, "run_times": {"this_property": ["Our DFT code, r²SCAN single point with density of states (12 atoms, 5×5×5 k-mesh, 900-point k-mesh for the density of states): 46 s on 16 vCPUs (Intel Xeon)."]}}